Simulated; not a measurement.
{"compound": "In(py)Br3", "formula": "C5H5Br3InN", "g_per_mol": 433.6, "ligands_with_charges_guessed_from_their_bond_lengths": {"py": "c1ccncc1, bound by 1 N", "Br": "[Br-], bound by 1 Br"}, "crystal": "The start is a measured structure (at 123 K, Igor V. Kazakov et al., 2013, doi:10.1021/ic402162d; COD 4336761). As it's used here, it's in Pbca and is made of molecules, with 8 C5H5Br3InN in a primitive cell.", "method": "Plane-wave PAW DFT in VASP 6.6.1, at 520 eV, without spin–orbit coupling. rev-vdW-DF2 relaxed the crystal, with its cell and in its starting symmetry unless a mode at Γ proved clearly unstable, and the free molecule. r²SCAN-D4, r²SCAN+rVV10 and, in all but the dearest crystals, PBE0-D4 are single points on those structures. The compound is taken to stay this crystal and to evaporate whole: melting, other crystal forms, the loss of a ligand and decomposition weren't calculated, so a value doesn't show that it can be sublimed. Each molecule is in a cube that keeps it over 9 Å from its images, with a dipole correction. The crystal's k-mesh is 2×2×2 for its energies, in a primitive cell of 11.3×13.3×13.6 Å, and repeats over at least 10.5 Å for its relaxation. PBE0's exact exchange is cut off at 7 Å in both phases. No larger or smaller molecule was tried in the vapour. Every method shares rev-vdW-DF2's harmonic vibrations. The crystal has no thermal expansion or disorder, which overstates the entropy of sublimation and the pressure. The gas is ideal, with one conformer and any mirror image. Above its melting point the real pressure is the liquid's, which is lower. The vibrations come from finite differences, of 0.007 Å in the gas and 0.015 Å in the crystal, in a cell of 120 atoms at one k-point, with Phonopy and no dipole–dipole correction. Imaginary modes count as real, and none as under 8 cm⁻¹. By our own approximation, each group that can turn has a weak further spring, so that its entropy tends to a free rotor's and doesn't grow without limit.", "known_errors": ["In a check against measurements, rev-vdW-DF2 met our marks for enthalpies and temperatures, but missed our mark for changes between like compounds. They're mostly halides, carbonyls, cyclopentadienyls and β-diketonates, with no amide or alkoxide. Some vibrations, single points and gases' shapes were redone after its first scores.", "On 69 measured crystals the enthalpy's mean error was 13% in rev-vdW-DF2, 13% in r²SCAN-D4, 19% in r²SCAN+rVV10 and 11% in PBE0-D4, with biases of +8%, +3%, +17% and +3%. Part of that is the measurements', as two of one compound differ by 13% on average, in the 39 that have several. In rev-vdW-DF2 the change between 92 like pairs was off by 14 kJ/mol (81% of its mean size), with the right sign in 40 of the 53 changes of 10 kJ/mol or more.", "On 29, the kelvins at which a measured pressure is reached were off by 8%, 12%, 8% and 12%, in that order of methods, and the pressures by a mean 1.0, 1.6, 1.0 and 1.7 powers of ten. For the 16 metal-organics, hypothetical packings included, log10 of the calculated pressure over the measured one averaged +1.2, +1.9, +0.1 and +2.4, and 9 M(acac)3's entropies of sublimation were 12 to 20% too high, which r²SCAN+rVV10's high enthalpies offset.", "Hypothetical packings were off by 24% in 25 enthalpies and 15% in 6 temperatures, in rev-vdW-DF2. The worst temperature, ZrBr4's, was off by -44%.", "A second DFT program, our DFT code, repeated 44 early crystals' static energies on the same structures. It differed by a mean 1.5% in r²SCAN+rVV10, but was always lower in rev-vdW-DF2: by 4 to 7% for compounds with carbon, and by up to 18% for halides.", "In small crystals, 680 eV (six tested) or finer grids (five) moved the static energies by 0.6% at most. Another 3 Å on the least vacuum and the mesh's least repeat (eleven) moved them by up to 0.3%, or 2% in SbI3. A larger cell for the vibrations moved six crystals' entropies by up to 1.6%, and their lowest optical modes by up to 7%, but in 39 whose first cell had forces of over 0.04 eV/Å it moved the entropy by up to 6%, and in 17 of those a low mode by 10 to 58%. ", "For a random 30 early molecules of over 35 atoms, a longer search of the gas's shapes, from another seed, gained at most 0.6 kJ/mol (0.3% of the static energy). "], "spin": {"net_unpaired_electrons": "0", "about": "No other spin of the crystal's own molecule was calculated."}, "sublimation": [{"change": "In(py)Br3, crystal → In(py)Br3, gas", "static_energy_kJ_per_mol": {"rev-vdW-DF2": 117.2, "r²SCAN-D4": 110.4, "r²SCAN+rVV10": 121.0, "PBE0-D4": 121.3, "range": "10.9 kJ/mol, 9% of their mean size"}, "enthalpy_at_298_K_kJ_per_mol": {"rev-vdW-DF2": 111.9, "r²SCAN-D4": 105.1, "r²SCAN+rVV10": 115.7, "PBE0-D4": 116.0, "range": "10.9 kJ/mol, 10% of their mean size"}, "entropy_at_298_K_and_1_bar_J_per_mol_K": 204, "zero_point_change_kJ_per_mol": -1.7}], "vapour_pressure_over_the_crystal": {"°C": [25, 100, 150, 200], "log10_Pa": {"rev-vdW-DF2": [0.0], "r²SCAN-D4": [-2.7, 0.9, 2.7, 4.0], "r²SCAN+rVV10": [-4.6, -0.5, 1.3, 2.8], "PBE0-D4": [-4.6, -0.6, 1.3, 2.8]}, "K_at_which_it_is_133_Pa_(1_Torr)": {"rev-vdW-DF2": 433, "r²SCAN-D4": 406, "r²SCAN+rVV10": 448, "PBE0-D4": 450, "range": "44 K, 10% of their mean size"}}, "parts_of_the_first_static_energy_kJ_per_mol": {"parting_the_rigid_molecules_in_rev-vdW-DF2": 120.9, "their_relaxing_in_the_gas_in_rev-vdW-DF2": -3.7, "the_D4_term_of_r²SCAN-D4": 49.0, "the_D4_term_of_PBE0-D4": 98.5}, "in_rev-vdW-DF2": {"mean_bonds_Å": {"measured": {"In–Br": 2.475, "In–N": 2.194}, "relaxed_crystal": {"In–Br": 2.52, "In–N": 2.233}, "gas": {"In–Br": 2.501, "In–N": 2.288}}, "crystal": {"density_g_per_cm3": 2.814, "short_contacts_between_molecules_Å": {"Br···H": 2.8, "Br···C": 3.45, "Br···N": 3.48, "In···Br": 3.83}, "lowest_optical_modes_at_Γ_cm-1": "14 16 19 20 20 21 22 25 25 26 27 28", "space_group": "Pbca", "hall_symbol": "-P 2ac 2ab", "cell_Å_and_degrees": [11.314, 13.644, 13.261, 90.0, 90.0, 90.0], "fractional_sites": "In 0.0286 0.8152 0.0223; Br 0.2292 0.8299 0.1054; Br 0.0534 0.7645 0.8415; Br 0.8666 0.9331 0.0694; N 0.9702 0.6765 0.0966; C 0.9076 0.5069 0.1981; C 0.8326 0.5879 0.1983; C 0.0147 0.5123 0.1460; C 0.8667 0.6718 0.1466; C 0.0436 0.5984 0.0960; H 0.8827 0.4400 0.2380; H 0.7481 0.5871 0.2379; H 0.0757 0.4504 0.1439; H 0.8112 0.7373 0.1450; H 0.1268 0.6064 0.0547"}, "gas": {"In(py)Br3": {"search": "The learned potential OrbMol-v2 relaxed 16 shaken starts, with any groups turned, and no other isomer tried. DFT relaxed the shape that it has in the crystal's start, and the potential's lowest. They ended within 0.3 kJ/mol.", "ligand_atoms_at_bonding_distance": "In has 3 Br and 1 N", "dipole_D": 8.64, "symmetry_within_0.3_Å": {"symmetry_number": 1}, "lowest_modes_cm-1": "13 30 47 56 58 75 125 163 172 193 247 250", "structure_Å": "In -0.107 -0.308 -0.275; Br -1.990 -1.411 0.949; Br -0.748 1.152 -2.198; Br 2.065 -1.531 -0.493; N 0.491 1.265 1.276; C 1.186 3.269 3.060; C 2.141 2.723 2.203; C -0.123 2.790 3.009; C 1.758 1.719 1.322; C -0.436 1.784 2.102; H 1.459 4.059 3.762; H 3.176 3.066 2.214; H -0.899 3.187 3.663; H 2.465 1.246 0.636; H -1.440 1.362 2.026"}}}, "doubts": ["Some of these results are doubtful; see the notes after them."], "notes_on_the_results": {"doubts": ["Free In(py)Br3 has 1 mode under 15 cm⁻¹ in size. Unless it's only a group's turning, such a mode swings too far in the harmonic model, and each may overstate the pressure two to four times."]}, "run_times": ["r²SCAN single point on a molecule, to choose its spin, in VASP (15 atoms): 59 s on 16 vCPUs (AMD EPYC).", "rev-vdW-DF2 relaxation of a crystal and its cell in VASP (120 atoms): 827 s on 16 vCPUs (AMD EPYC).", "rev-vdW-DF2 force constants of a crystal by finite differences in VASP, 2 runs (120 atoms): 3,169 to 4,827 s each on 16 vCPUs (AMD EPYC).", "phonons and free energies from the force constants, in Phonopy (120 atoms): 6 s on 4 vCPUs (AMD EPYC).", "single points on a crystal, up to r²SCAN+rVV10, in VASP (120 atoms): 808 s on 16 vCPUs (AMD EPYC).", "single points on a crystal, up to PBE0, in VASP (120 atoms): 3,654 s on 32 vCPUs (AMD EPYC).", "rev-vdW-DF2 single point on a molecule in its crystal's shape, in VASP (15 atoms): 54 s on 16 vCPUs (AMD EPYC).", "a search of a molecule's shapes, with the learned potential OrbMol-v2 (15 atoms): 24 s on 8 vCPUs (AMD EPYC).", "rev-vdW-DF2 relaxation of a molecule in VASP, 2 runs (15 atoms): 302 to 326 s each on 16 vCPUs (AMD EPYC).", "rev-vdW-DF2 force constants of a molecule by finite differences in VASP (15 atoms): 1,775 s on 16 vCPUs (AMD EPYC).", "single points on a molecule, up to r²SCAN+rVV10, in VASP (15 atoms): 232 s on 16 vCPUs (AMD EPYC).", "single points on a molecule, up to PBE0, in VASP (15 atoms): 152 s on 16 vCPUs (AMD EPYC)."]}